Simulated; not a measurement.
{"film": "Ir", "face": "Ir(111)", "precursor": "Ir(acac)3", "co_reactants": ["CH3CH(CH3)OH"], "abbreviations": {"Hacac": "acetylacetone (enol), C5H8O2", "acac": "acetylacetonate, C5H7O2"}, "about": "A calculated cycle of thermal atomic layer deposition (ALD), in growth on one face of the film itself, so it says nothing of nucleation on another material. Its values are calculated, and use a measurement only where they say so. The precursor and the process may never have been tried, and volatility wasn't calculated. * marks an adsorbed species, (g) a gas and (s) a solid. Formulas show which atoms are joined, and no multiple bonds.", "caveat": "In rev-vdW-DF2's tests of this slab with Cl, CO and an adatom, a finer k-mesh than the energies' moved an energy of adsorption by up to 0.02 eV (1.0%), a wider cell (where the site was the same) by 0.05 eV (2.3%), and more held layers by 0.06 eV (2.9%), where the percentages are of those energies' mean size.", "series": ["Thermal ALD on Ir(111) with CH3CH(CH3)OH, in which the metal's precursor changes", "Thermal ALD on Ir(111) from Ir(acac)3, in which the co-reactant changes", "Thermal ALD from Ir(acac)3 and CH3CH(CH3)OH, in which the film or its face changes"], "conditions": "Ir(acac)3 at 10 Pa for 2 s, then CH3CH(CH3)OH at 100 Pa for 10 s, each followed by 5 s in vacuum.", "method": {"slab": "The slab was cut from the crystal at rev-vdW-DF2's lattice (a = 3.859 Å), and is 11.1 Å thick, with its lowest 67% of atoms held.", "dft": "Plane-wave PAW DFT in our DFT code. Each adsorbed fragment and each step was calculated alone on a slab about 11 to 14 Å wide. Learned potentials proposed poses and paths, and rev-vdW-DF2 gave the structures and the adsorbates' harmonic vibrations. r²SCAN+rVV10, optB88-vdW and RPBE are single points on those. optB88-vdW is close kin to rev-vdW-DF2, so their agreement shows little. RPBE has no dispersion, and can leave a molecule unbound on those structures, which acts as a false barrier to its landing, so its kinetics means little for bulky precursors.", "network": "The steps were listed by rule: the loss of each ligand, the scissions of small fragments, chosen transfers of H and of ligands, and the ways to volatile products. A step outside that list may be faster. A metal complex or silane that any of our cycles doses is taken only in the pose in which it lands, even where a step makes it on the face. Some have a form that is lower by 0.2 to about 2 eV, so such a step can be far too slow. A larger ligand breaks down only by the one or two routes that a rough search with the learned potential PET-MAD found easiest, and takes H in one order. That choice matters: for one Ru precursor, adding other cycles' carbon fragments cut the growth 7 to 600 times, and the precursor's own deposition thousands of times.", "rates": "Harmonic transition-state theory, on the adsorbates' own modes less a saddle's lowest, with those under 50 cm⁻¹ raised to that, and ideal gases with their full entropy. There's no tunnelling, and equivalent paths count once. Diffusion and a molecule's landing in its adsorbed state are assumed to have no barrier. An atom joins or leaves a solid, with no barrier, as a bare adatom. On a flat face a lone one usually lies well above the solid, so the last ligand may leave more easily at a real step or island. A metal atom can also do so with one of the face's O, as at a kink, and in a further run with one halogen. Either can give etching, which may or may not be real. Where DFT's layers of a compound film's own elements, or of Al or Zn, gather into islands, atoms also pass straight between those and the solids, which can speed etching as well as growth, though a step's values are a lone adatom's. Other atoms first have to leave theirs.", "simulation": "Our own mean-field rate equations, with 15 sites a nm² and nothing fitted to measurements, ran from the clean face for up to 100 cycles. Residues can go on building up for thousands, so even a growth that isn't marked as still changing may later fall, or stop. By-products never return, one with a metal, Si or B but no C or H leaves no faster than its vapour pressure in that functional allows (where it isn't also a reactant, and the calculated solids and 100 Pa of O2 can make it up; RPBE's is often many powers of ten above the others', and can give false etching), and the face keeps its structure. In a cycle, residues stay on top and block the face, and a solid that their chemical potentials favour is only noted. The precursor was also run by itself, on the steps that all its cycles on this face share, and once more with its metal's carbides, nitrides, oxides and phosphides free to grow and one atomic layer of the film within reach. Any carbon of its own can also become graphite, with no barrier, in a third such run, and in no other. In those three its own O, and its N except on a nitride, are crowded as its other fragments are. No other solid has a surface of its own, so the model can miss the growth of an oxide that ends a real window. The cycles ended sooner only where they repeated exactly, or were very slow to integrate. Any others are marked as still changing if their deposit varied by over 5% plus 0.005 atoms a nm² in the last 30, unless they swing. A swing's mean can depend on the time steps. Bare foreign adatoms that are under 1e-20 a site name no solid, unless the face also holds islands of them, or bare carbon chains.", "crowding": "A fragment's binding weakens as in DFT's layers of it, or of one with the same two or more atoms other than H, and steeply beyond the densest, which a small cell can make too sharp for a large ligand. Any other, and NH3, is raised by the layer's spreading pressure times its van der Waals footprint, and if it's volatile by at most its binding. Any attraction in DFT's layers is left out, unless single atoms gather into islands. A gas with a calculated vapour pressure counts as volatile above 1e-4 Pa, a sharp switch that can itself start or stop the growth. Only this cycle's own layers lend their curves, so another cycle on this face may crowd the same fragment differently. A molecule that may lie on top of the layer takes almost no room, so one that evaporates slowly can pile up past a layer. A metal complex's saddle is raised as its reactants are, and any other by the mean of its two sides. There are no hydrogen bonds between unlike species, so NH3 and H2O are hindered too much. In 5678 of our rev-vdW-DF2 calculations of a fragment or a saddle in a layer of another, made after this rule was chosen, the mean rise was 0.52 eV, and 0.80 eV by this rule, whose mean error was 0.50 eV (77% of the rises' mean size). 40% of those layers were of O, CO, Cl or F, and 75% on pure metals. A full layer can jam, since a step's products need their whole size in it, which can give a false lack of growth. Growth can be very sensitive to those sizes: making one residue 7% smaller cut one cycle's a hundredfold, and giving fragments that differ only in H their own sizes, in place of one, moved some onsets by over 200 K, in several functionals alike. The model also assumes that H crowds only H, that bare metal atoms crowd only each other, that a co-reactant's own O, N, halogen, Si, B, Al or Zn species crowd only each other (but for O beside a halide or oxide precursor), and that all the rest crowd each other. In DFT's layers those groups do crowd each other. The assumption stands in for a real layer's defects and for reactions on top of it, so the groups' amounts can add up to more than a real face holds. One further run has a single group. Where a layer was calculated in two cells, and its lone fragment binds more strongly in the wider one than in the narrower, that gain is left out, as is any smaller repulsion."}, "checks_against_measurements": ["This model missed our pass mark against published processes (70% of each outcome right, and temperatures within 50 K, better than guessing their median and 75% in order). So did an earlier version, whose cases guided its changes. It ran at its own doses, on flat faces, and is fitted to no case, but wasn't built blind to any. Growth counted, self-limited or not, at any temperature that the paper tried, unless one foreign solid stayed favoured. The figures are rev-vdW-DF2's. Its new cases are too few for a pass. Of 6 processes that grew the metal, it grew it in 3, but all of those are just old cases with one more dose. In 6 that grew an oxide or a nitride, it grew no metal, but nothing else either. For 7 precursors, its temperatures of decomposition were a mean 219 K from the published ones (42% of the absolute temperature; +162 K with its sign), or 120 K (23%; +40 K) if their carbon can become graphite, against 85 K for guessing their median. Many of the published ones are only upper bounds, and one is disputed. On the old cases, which are no test of the changes, it grew the metal in 19 of the 24 that did (RPBE in 4, and rev-vdW-DF2 in 2 if every adsorbate crowds every other), and wrongly in 3 of the 11 that didn't. It was off by 78 K (16%; +58 K) in 18 lowest reported temperatures of growth, against 47 K for guessing, and by 267 K (50%; +255 K) in 8 of decomposition, or 126 K (24%; +37 K) with graphite, against 86 K. Temperatures outside 50 to 650 °C count as those ends, and without graphite 9 of the 15 precursors didn't decompose below 650 °C. Most of the processes that grew the metal burn the ligands of Ru, Rh or Ir, and none confirms the model's growth from a chloride, or of a silicide or an aluminide.", "Against the tabulated enthalpies of 26 whole reactions of 12 precursors (halides, carbonyls and RuO₄), for each molecule of precursor, the mean absolute error was 1.57 eV (47% of the mean size) in rev-vdW-DF2, 1.59 (47%) in r²SCAN+rVV10, 1.94 (57%) in optB88-vdW and 1.76 (52%) in RPBE. Every one was too far uphill in every method, so the methods' spread doesn't show this error. VASP repeated three of them in all but RPBE, and was a further 0.05 to 0.36 eV uphill (2% to 13% of the error). In rev-vdW-DF2, 93 differences between them of over 0.3 eV (5.1 on average) were 15% off, and 95% had the right sign. So rev-vdW-DF2 missed our pass mark (0.5 eV and 15%). For 3 that burn two precursors' ligands, the mean absolute error was 5.53 eV (8.9% of the mean size) in rev-vdW-DF2, 4.46 (7.1%) in r²SCAN+rVV10, 5.67 (9.1%) in optB88-vdW and 4.88 (7.8%) in RPBE. So rev-vdW-DF2 missed our pass mark (the same).", "Against 15 barriers of small molecules on Ru, Rh, Ir and NiAl, derived from measurements (three are those of functionals that match molecular beams, one of them RPBE), the mean absolute error was 0.41 eV (46% of the mean size) in rev-vdW-DF2, 0.50 (55%) in r²SCAN+rVV10, 0.35 (39%) in optB88-vdW and 0.16 (18%) in RPBE. On average rev-vdW-DF2 put the 7 from the gas 0.56 eV (77%) too low, the 5 splittings on the surface 0.29 eV (31%) too low and the 3 recombinations 0.28 eV (22%) too high. In rev-vdW-DF2, 29 differences between them of over 0.2 eV (0.87 on average) were 58% off, and 86% had the right sign. So rev-vdW-DF2 missed our pass mark (0.2 eV and 25%, with differences under 50% off and 85% right in sign). RPBE met it. Trends between faces are barely tested. No measured case had a halogen, a precursor or a large ligand, or was on Mo or a silicide.", "Against 9 binding energies of H, O and small molecules on Ru, Rh and Ir, derived from measurements, the mean absolute error was 0.33 eV (29% of the mean size) in rev-vdW-DF2, 0.49 (43%) in r²SCAN+rVV10, 0.33 (29%) in optB88-vdW and 0.29 (25%) in RPBE. In rev-vdW-DF2, all of them were too strong. RPBE's error is mostly that of NH₃ and two alkanes, which it binds too weakly or not at all. In rev-vdW-DF2, 7 differences between them of over 0.2 eV (0.61 on average) were 25% off, and 100% had the right sign. So rev-vdW-DF2 missed our pass mark (0.2 eV and 25%, with differences under 50% off and 85% right in sign). Trends between faces are barely tested. No measured case had a halogen, a precursor or a large ligand, or was on Mo or a compound."], "this_network": {"fragments": 62, "steps": {"with a saddle": 91, "with an estimated top": 3}, "layers": 11}, "how_steps_are_given": "Each functional's list is the reaction energy and the barrier (electronic, in eV), and log10 of the rate constant per second at 200, 300 and 400 °C. All are for the bare face, and count from reactants that lie apart, so crowding changes them. A rate is the constant times each reactant's coverage, and a landing's is for one site at its dose's pressure. The bonds and the prefactor are rev-vdW-DF2's, and the prefactor goes with the electronic barrier at 300 °C. The lists of fastest steps rank only scissions, chosen transfers and desorption, and not additions or most other reverse steps, which may be faster.", "cycle": {"simulation": "rev-vdW-DF2's at 400 °C", "outcome": "no growth of Ir, with solid C favoured", "route": "A closed route for one unit of film, which doesn't run at any useful rate. It's pieced together from the commonest steps in any of that simulation's cycles, with a preference for taking up a co-reactant and for ordinary by-products.", "net": {"reaction": "Ir(acac)3(g) + 9/2 CH3CH(CH3)OH(g) → Ir(s) + 9/2 CH3C(CH3)O(g) + 6 CH3CHO(g) + 3/2 C2H4(g)", "electronic energy, and free energy at 200, 300 and 400 °C with each gas at 1 bar, in eV": {"rev-vdW-DF2": [4.85, -1.9, -3.13, -4.35], "r²SCAN+rVV10": [5.68, -1.07, -2.29, -3.51], "optB88-vdW": [4.83, -1.92, -3.14, -4.36], "RPBE": [2.3, -4.45, -5.68, -6.9]}, "agreement": "The functionals agree on the sign at 300 °C, where they differ by up to 3.39 eV, or 95% of its mean size.", "by_other_methods": {"about": "Enthalpy at 298 K, partly from measurement. The gases and the solid's free atoms are in each method, in Gaussians, with rev-vdW-DF2's vibrations. The atoms condense by their elements' measured enthalpies of sublimation (CRC Handbook, 2000), and a compound forms from its elements in rev-vdW-DF2. It has no spin–orbit coupling, whose lowering of a heavy atom would put deposition further downhill. No rate or simulation uses it. Against the tabulated enthalpies of 12 reductions of gaseous halides and oxides by H₂, the mean absolute error was 0.46 eV (20% of the mean size) in ωB97M-V, 0.55 (23%) in ωB97M(2) and 0.35 (15%) in CCSD(T). So ωB97M-V missed our pass mark (0.5 eV and 15%). On the 26 reactions by which the slabs' methods were checked, the mean absolute error was 0.72 eV (21% of the mean size) in ωB97M-V, 0.85 (25%) in ωB97M(2) and 0.32 (9.4%) in CCSD(T). On the 3 that burn ligands, the mean absolute error was 1.68 eV (2.7% of the mean size) in ωB97M-V, 1.68 (2.7%) in ωB97M(2) and 0.32 (2.1%) in CCSD(T) (on the 1 that gave a value). No scored case had Rh or Ir.", "enthalpy_at_25_°C_eV": {"ωB97M-V": 4.15, "ωB97M(2)": 4.77}}}, "doses": [{"dose": "Ir(acac)3", "sum": "Ir(acac)3(g) + 3 CH* → Ir(s) + 6 CH3CHO(g) + 6 C*", "steps": [{"step": "Ir(acac)3(g) → Ir(acac)3*", "rev-vdW-DF2": [-2.22, 0.0, 3.6, 3.5, 3.5], "r²SCAN+rVV10": [-3.06, 0.0, 3.6, 3.5, 3.5], "optB88-vdW": [-2.22, 0.0, 3.6, 3.5, 3.5], "RPBE": [1.53, 1.53, -22.2, -19.4, -17.3]}, {"step": "Ir(acac)3* → Ir(CH3C(O)CC(CH3)O)(acac)2* + H*", "rev-vdW-DF2": [-0.91, 0.5, 9.5, 10.2, 10.7], "r²SCAN+rVV10": [-1.14, 0.5, 9.6, 10.3, 10.8], "optB88-vdW": [-0.9, 0.57, 8.8, 9.6, 10.2], "RPBE": [0.07, 0.55, 9.0, 9.8, 10.4], "bonds_at_the_saddle": "C–H 1.54 Å", "log10_prefactor": 14.6}, {"step": "Ir(CH3C(O)CC(CH3)O)(acac)2* → Ir(acac)2* + CH3C(O)CC(CH3)O*", "rev-vdW-DF2": [-0.49, 0.66, 6.4, 7.6, 8.5], "r²SCAN+rVV10": [-0.49, 0.75, 5.4, 6.8, 7.8], "optB88-vdW": [-0.45, 0.67, 6.3, 7.6, 8.4], "RPBE": [-1.0, 0.49, 8.2, 9.1, 9.8], "bonds_at_the_saddle": "Ir–O 3.27 Å", "log10_prefactor": 13.4}, {"step": "Ir(acac)2* → Ir(CH3C(O)CC(CH3)O)(acac)* + H*", "rev-vdW-DF2": [-0.8, 0.57, 8.1, 8.8, 9.3], "r²SCAN+rVV10": [-0.83, 0.56, 8.3, 8.9, 9.4], "optB88-vdW": [-0.54, 0.87, 5.0, 6.2, 7.1], "RPBE": [-0.56, 1.08, 2.8, 4.4, 5.5], "bonds_at_the_saddle": "C–H 1.50 Å", "log10_prefactor": 13.9}, {"step": "Ir(CH3C(O)CC(CH3)O)(acac)* → Ir(acac)* + CH3C(O)CC(CH3)O*", "rev-vdW-DF2": [0.24, 0.96, 4.0, 5.8, 7.1], "r²SCAN+rVV10": [0.2, 0.96, 4.0, 5.8, 7.1], "optB88-vdW": [0.21, 0.89, 4.7, 6.5, 7.6], "RPBE": [-0.28, 0.7, 6.8, 8.2, 9.1], "bonds_at_the_saddle": "Ir–O 2.69 Å", "log10_prefactor": 14.3}, {"step": "Ir(acac)* → Ir(CH3C(O)CC(CH3)O)* + H*", "rev-vdW-DF2": [-0.18, 0.9, 5.1, 6.5, 7.6], "r²SCAN+rVV10": [-0.25, 0.91, 4.9, 6.4, 7.5], "optB88-vdW": [-0.1, 0.95, 4.4, 6.0, 7.2], "RPBE": [0.08, 1.09, 3.0, 4.9, 6.1], "bonds_at_the_saddle": "C–H 1.50 Å", "log10_prefactor": 14.4}, {"step": "Ir(CH3C(O)CC(CH3)O)* → Ir* + CH3C(O)CC(CH3)O*", "rev-vdW-DF2": [0.32, 0.93, 3.7, 5.5, 6.7], "r²SCAN+rVV10": [0.33, 0.97, 3.3, 5.1, 6.4], "optB88-vdW": [0.27, 0.83, 4.8, 6.3, 7.4], "RPBE": [0.18, 0.78, 5.3, 6.7, 7.8], "bonds_at_the_saddle": "Ir–O 2.68 Å", "log10_prefactor": 13.6}, {"step": "CH3C(O)CC(CH3)O* → CH3C(C)O* + CH3CO*", "times": "3", "rev-vdW-DF2": [-0.19, 0.73, 5.0, 6.3, 7.1], "r²SCAN+rVV10": [-0.17, 0.74, 4.9, 6.2, 7.1], "optB88-vdW": [-0.17, 0.83, 4.0, 5.4, 6.4], "RPBE": [-0.48, 0.88, 3.5, 5.0, 6.0], "bonds_at_the_saddle": "C–C 1.90 Å", "log10_prefactor": 12.7}, {"step": "CH3C(C)O* → CH3CO* + C*", "times": "3", "rev-vdW-DF2": [-0.16, 0.63, 5.1, 6.3, 7.0], "r²SCAN+rVV10": [-0.36, 0.52, 6.3, 7.2, 7.8], "optB88-vdW": [-0.11, 0.71, 4.3, 5.6, 6.5], "RPBE": [0.12, 0.95, 1.7, 3.4, 4.6], "bonds_at_the_saddle": "C–C 1.96 Å", "log10_prefactor": 11.8}, {"step": "CH* → C* + H*", "times": "3", "rev-vdW-DF2": [0.47, 1.1, 2.6, 4.5, 5.8], "r²SCAN+rVV10": [0.37, 1.05, 3.2, 4.9, 6.2], "optB88-vdW": [0.5, 1.17, 1.9, 3.9, 5.3], "RPBE": [0.54, 1.17, 1.9, 3.9, 5.3], "bonds_at_the_saddle": "C–H 1.53 Å", "log10_prefactor": 14.2}, {"step": "CH3CO* + H* → CH3CHO*", "times": "6", "rev-vdW-DF2": [0.84, 0.98, 0.6, 2.5, 3.8], "r²SCAN+rVV10": [0.93, 1.11, -0.8, 1.3, 2.8], "optB88-vdW": [0.82, 0.97, 0.7, 2.6, 3.9], "RPBE": [0.96, 1.01, 0.2, 2.2, 3.6], "bonds_at_the_saddle": "C–H 1.16 Å", "log10_prefactor": 11.1}, {"step": "CH3CHO* → CH3CHO(g)", "times": "6", "rev-vdW-DF2": [0.92, 0.92, 9.1, 10.7, 11.7], "r²SCAN+rVV10": [1.19, 1.19, 6.3, 8.3, 9.7], "optB88-vdW": [0.9, 0.9, 9.3, 10.8, 11.9], "RPBE": [-0.11, 0.0, 13.0, 13.1, 13.1], "log10_prefactor": 18.8}, {"step": "Ir* → Ir(s)", "reaction_energy_eV": {"rev-vdW-DF2": -1.83, "r²SCAN+rVV10": -1.93, "optB88-vdW": -1.73, "RPBE": -1.72}}]}, {"dose": "CH3CH(CH3)OH", "sum": "9/2 CH3CH(CH3)OH(g) + 6 C* → 9/2 CH3C(CH3)O(g) + 3/2 C2H4(g) + 3 CH*", "steps": [{"step": "CH3CH(CH3)OH(g) → CH3CH(CH3)OH*", "times": "9/2", "rev-vdW-DF2": [-0.86, 0.0, 5.0, 5.0, 4.9], "r²SCAN+rVV10": [-1.09, 0.0, 5.0, 5.0, 4.9], "optB88-vdW": [-0.91, 0.0, 5.0, 5.0, 4.9], "RPBE": [0.03, 0.03, 0.3, 0.6, 0.8]}, {"step": "CH3CH(CH3)OH* → CH3CH(CH3)O* + H*", "times": "9/2", "rev-vdW-DF2": [0.05, 0.71, 7.0, 8.0, 8.6], "r²SCAN+rVV10": [-0.05, 0.75, 6.6, 7.6, 8.3], "optB88-vdW": [0.05, 0.75, 6.6, 7.6, 8.3], "RPBE": [0.33, 0.9, 5.0, 6.3, 7.2], "bonds_at_the_saddle": "O–H 1.46 Å", "log10_prefactor": 14.2}, {"step": "CH3CH(CH3)O* → CH3C(CH3)O* + H*", "times": "9/2", "rev-vdW-DF2": [-0.27, 0.25, 12.0, 12.2, 12.4], "r²SCAN+rVV10": [-0.34, 0.25, 12.0, 12.2, 12.4], "optB88-vdW": [-0.19, 0.28, 11.7, 11.9, 12.1], "RPBE": [-0.04, 0.2, 12.5, 12.6, 12.7], "bonds_at_the_saddle": "C–H 1.54 Å", "log10_prefactor": 14.4}, {"step": "CH3C(CH3)O* → CH3C(CH3)O(g)", "times": "9/2", "rev-vdW-DF2": [0.82, 0.82, 10.6, 12.0, 13.0], "r²SCAN+rVV10": [1.09, 1.09, 7.7, 9.6, 10.9], "optB88-vdW": [0.81, 0.81, 10.7, 12.1, 13.0], "RPBE": [-0.49, 0.0, 13.0, 13.1, 13.1], "log10_prefactor": 19.2}, {"step": "C* + H* → CH*", "times": "9/2", "rev-vdW-DF2": [-0.47, 0.63, 6.5, 7.6, 8.4], "r²SCAN+rVV10": [-0.37, 0.68, 6.0, 7.2, 8.1], "optB88-vdW": [-0.5, 0.66, 6.2, 7.3, 8.2], "RPBE": [-0.54, 0.62, 6.6, 7.7, 8.5], "bonds_at_the_saddle": "C–H 1.53 Å", "log10_prefactor": 13.2}, {"step": "CH* + C* → CHC*", "times": "3/2", "rev-vdW-DF2": [0.72, -2.3, 0.4, 2.3], "r²SCAN+rVV10": [0.79, 1.53, -3.2, -0.4, 1.6], "optB88-vdW": [0.68, 1.41, -2.0, 0.6, 2.5], "RPBE": [0.65, 1.41, -2.0, 0.7, 2.5], "bonds_at_the_saddle": "C–C 2.29 Å", "log10_prefactor": 13.0}, {"step": "CHC* + H* → CH2C*", "times": "3/2", "rev-vdW-DF2": [-0.66, 0.78, 5.0, 6.4, 7.3], "r²SCAN+rVV10": [-0.58, 0.89, 3.8, 5.4, 6.5], "optB88-vdW": [-0.72, 0.78, 4.9, 6.3, 7.3], "RPBE": [-0.75, 0.8, 4.7, 6.1, 7.1], "bonds_at_the_saddle": "C–H 1.60 Å", "log10_prefactor": 13.2}, {"step": "CH2C* + H* → CH2CH*", "times": "3/2", "rev-vdW-DF2": [0.45, 0.62, 6.2, 7.3, 8.1], "r²SCAN+rVV10": [0.6, 0.64, 5.5, 6.8, 7.7], "optB88-vdW": [0.39, 0.65, 6.0, 7.1, 8.0], "RPBE": [0.42, 0.62, 6.3, 7.4, 8.2], "bonds_at_the_saddle": "C–H 1.39 Å", "log10_prefactor": 12.8}, {"step": "CH2CH* + H* → C2H4*", "times": "3/2", "rev-vdW-DF2": [0.17, 0.45, 8.0, 8.8, 9.4], "r²SCAN+rVV10": [0.25, 0.45, 8.0, 8.8, 9.4], "optB88-vdW": [0.08, 0.48, 7.6, 8.5, 9.2], "RPBE": [0.06, 0.45, 8.0, 8.8, 9.4], "bonds_at_the_saddle": "C–H 1.48 Å", "log10_prefactor": 12.7}, {"step": "C2H4* → C2H4(g)", "times": "3/2", "rev-vdW-DF2": [1.39, 1.39, 2.7, 5.1, 6.8], "r²SCAN+rVV10": [1.6, 1.6, 0.4, 3.2, 5.2], "optB88-vdW": [1.35, 1.35, 3.1, 5.5, 7.1], "RPBE": [0.61, 0.61, 11.0, 12.0, 12.7], "log10_prefactor": 17.3}]}]}, "competing_reactions": {"fastest_steps_of_each_reactant_and_ligand": {"Ir(acac)3*": [{"step": "Ir(acac)3* → Ir(CH3C(O)CC(CH3)O)(acac)2* + H*", "values": "as above"}, {"step": "Ir(acac)3* → Ir(acac)3(g)", "rev-vdW-DF2": [2.22, 2.22, -1.2, 3.0, 5.9], "r²SCAN+rVV10": [3.06, 3.06, -10.1, -4.4, -0.3], "optB88-vdW": [2.22, 2.22, -1.2, 3.0, 5.9], "RPBE": [-1.53, 0.0, 13.0, 13.1, 13.1], "log10_prefactor": 22.5}, {"step": "Ir(acac)3* + H* → Ir(acac)2* + Hacac*", "note": "Its top isn't a converged saddle, but is held where a learned potential's was.", "rev-vdW-DF2": [-0.9, -0.5, 2.1, 3.9], "r²SCAN+rVV10": [-1.02, -0.5, 2.0, 3.8], "optB88-vdW": [-0.87, 1.56, -1.8, 1.0, 2.9], "RPBE": [-0.32, 2.11, -7.6, -3.8, -1.2], "log10_prefactor": 14.7}], "CH3CH(CH3)OH*": [{"step": "CH3CH(CH3)OH* → CH3CH(CH3)OH(g)", "rev-vdW-DF2": [0.86, 0.86, 8.1, 9.6, 10.6], "r²SCAN+rVV10": [1.09, 1.09, 5.7, 7.6, 8.9], "optB88-vdW": [0.91, 0.91, 7.6, 9.1, 10.2], "RPBE": [-0.03, 0.0, 13.0, 13.1, 13.1], "log10_prefactor": 17.2}, {"step": "CH3CH(CH3)OH* → CH3CH(CH3)O* + H*", "values": "as above"}, {"step": "CH3CH(CH3)OH* → CH3C(CH3)OH* + H*", "rev-vdW-DF2": [-0.17, 0.8, 6.6, 7.8, 8.7], "r²SCAN+rVV10": [-0.3, 0.85, 6.1, 7.4, 8.4], "optB88-vdW": [-0.1, 0.86, 5.9, 7.3, 8.3], "RPBE": [0.25, 0.94, 5.1, 6.6, 7.7], "bonds_at_the_saddle": "C–H 1.86 Å", "log10_prefactor": 14.9}], "acac*": [{"step": "acac* → CH3C(O)CC(CH3)O* + H*", "rev-vdW-DF2": [-0.39, 0.5, 9.4, 10.2, 10.7], "r²SCAN+rVV10": [-0.48, 0.52, 9.2, 10.0, 10.5], "optB88-vdW": [-0.36, 0.51, 9.2, 10.0, 10.6], "RPBE": [-0.46, 0.32, 11.2, 11.7, 12.0], "bonds_at_the_saddle": "C–H 1.48 Å", "log10_prefactor": 14.5}, {"step": "acac* → CH3C(CH)O* + CH3CO*", "rev-vdW-DF2": [-0.71, 0.39, 9.1, 9.8, 10.3], "r²SCAN+rVV10": [-0.8, 0.41, 9.0, 9.7, 10.2], "optB88-vdW": [-0.7, 0.37, 9.3, 10.0, 10.4], "RPBE": [-0.94, 0.36, 9.5, 10.1, 10.6], "bonds_at_the_saddle": "C–C 2.10 Å", "log10_prefactor": 13.2}]}, "the_precursor_alone": {"about": "One dose and purge of the precursor on the clean face at 400 °C, in rev-vdW-DF2's simulation.", "gases_given_off_less_taken_up_per_nm2": {"H2(g)": 4.9, "CO(g)": 2.9, "Ir(acac)3(g)": -0.48}, "left_on_each_nm2": {"C*": 4.0, "CH*": 0.16}, "one_of_its_routes": "Ir(acac)3(g) → Ir(s) + 6 CO(g) + 21/2 H2(g) + 9 C*", "steps": [{"step": "Ir(acac)3(g) → Ir(acac)3*", "values": "as above"}, {"step": "Ir(acac)3* → Ir(CH3C(O)CC(CH3)O)(acac)2* + H*", "values": "as above"}, {"step": "Ir(CH3C(O)CC(CH3)O)(acac)2* → Ir(acac)2* + CH3C(O)CC(CH3)O*", "values": "as above"}, {"step": "Ir(acac)2* → Ir(CH3C(O)CC(CH3)O)(acac)* + H*", "values": "as above"}, {"step": "Ir(CH3C(O)CC(CH3)O)(acac)* → Ir(acac)* + CH3C(O)CC(CH3)O*", "values": "as above"}, {"step": "Ir(acac)* → Ir(CH3C(O)CC(CH3)O)* + H*", "values": "as above"}, {"step": "Ir(CH3C(O)CC(CH3)O)* → Ir* + CH3C(O)CC(CH3)O*", "values": "as above"}, {"step": "CH3C(O)CC(CH3)O* → CH3C(C)O* + CH3CO*", "times": "3", "values": "as above"}, {"step": "CH3C(C)O* → CH3CO* + C*", "times": "3", "values": "as above"}, {"step": "CH3CO* → CH2CO* + H*", "times": "6", "rev-vdW-DF2": [0.23, 0.95, 3.2, 4.7, 5.8], "r²SCAN+rVV10": [0.11, 0.88, 3.9, 5.4, 6.4], "optB88-vdW": [0.33, 1.08, 1.8, 3.5, 4.8], "RPBE": [0.49, 1.19, 0.6, 2.6, 4.0], "bonds_at_the_saddle": "C–H 1.48 Å", "log10_prefactor": 13.1}, {"step": "CH2CO* → CHCO* + H*", "times": "6", "rev-vdW-DF2": [-0.23, 0.38, 10.8, 11.3, 11.7], "r²SCAN+rVV10": [-0.17, 0.45, 10.1, 10.7, 11.2], "optB88-vdW": [-0.22, 0.42, 10.3, 10.9, 11.4], "RPBE": [-0.35, 0.26, 12.1, 12.4, 12.6], "bonds_at_the_saddle": "C–H 1.43 Å", "log10_prefactor": 14.7}, {"step": "CHCO* → CO* + CH*", "times": "6", "rev-vdW-DF2": [-1.31, 0.41, 9.4, 10.1, 10.6], "r²SCAN+rVV10": [-1.49, 0.37, 9.9, 10.5, 10.9], "optB88-vdW": [-1.3, 0.44, 9.2, 9.9, 10.4], "RPBE": [-1.37, 0.39, 9.6, 10.3, 10.8], "bonds_at_the_saddle": "C–C 1.66 Å", "log10_prefactor": 13.7}, {"step": "CO* → CO(g)", "times": "6", "rev-vdW-DF2": [2.18, 2.18, -6.5, -2.7, 0.0], "r²SCAN+rVV10": [2.43, 2.43, -9.2, -4.8, -1.8], "optB88-vdW": [2.13, 2.13, -6.0, -2.3, 0.4], "RPBE": [1.8, 1.8, -2.5, 0.7, 2.9], "log10_prefactor": 16.5}, {"step": "CH* → C* + H*", "times": "6", "values": "as above"}, {"step": "2 H* → H2*", "times": "21/2", "rev-vdW-DF2": [0.96, 1.01, 4.0, 6.0, 7.3], "r²SCAN+rVV10": [1.18, 1.19, 2.2, 4.4, 6.0], "optB88-vdW": [0.88, 0.95, 4.7, 6.5, 7.8], "RPBE": [0.77, 0.93, 4.9, 6.7, 7.9], "bonds_at_the_saddle": "H–H 0.76 Å", "log10_prefactor": 14.9}, {"step": "H2* → H2(g)", "times": "21/2", "rev-vdW-DF2": [0.05, 0.05, 11.1, 11.0, 11.0], "r²SCAN+rVV10": [0.06, 0.06, 11.0, 10.9, 10.9], "optB88-vdW": [0.06, 0.06, 11.0, 10.9, 10.9], "RPBE": [-0.02, 0.0, 11.8, 11.6, 11.5], "log10_prefactor": 11.4}, {"step": "Ir* → Ir(s)", "values": "as above"}]}, "by_thermodynamics": {"about": "Each reactant's most favourable overall reaction by itself or with the film, whatever its rate, among the calculated solids and this network's gases, by rev-vdW-DF2's free energy at 300 °C.", "Ir(acac)3": {"reaction": "Ir(acac)3(g) → Ir(s) + 27/4 C(s) + 3 CO2(g) + 21/4 CH4(g)", "electronic energy, and free energy at 200, 300 and 400 °C with each gas at 1 bar, in eV": {"rev-vdW-DF2": [-4.68, -9.81, -10.78, -11.72], "r²SCAN+rVV10": [-4.52, -9.65, -10.61, -11.55], "optB88-vdW": [-4.56, -9.69, -10.65, -11.59], "RPBE": [-5.51, -10.64, -11.61, -12.55]}, "agreement": "The functionals agree on the sign at 300 °C, where they differ by up to 1.00 eV, or 9% of its mean size."}, "CH3CH(CH3)OH": {"reaction": "CH3CH(CH3)OH(g) → 1/2 C(s) + 1/2 CO2(g) + 2 CH4(g)", "electronic energy, and free energy at 200, 300 and 400 °C with each gas at 1 bar, in eV": {"rev-vdW-DF2": [-0.65, -1.7, -1.89, -2.07], "r²SCAN+rVV10": [-0.63, -1.68, -1.87, -2.05], "optB88-vdW": [-0.7, -1.75, -1.94, -2.12], "RPBE": [-0.94, -1.99, -2.18, -2.36]}, "agreement": "The functionals agree on the sign at 300 °C, where they differ by up to 0.31 eV, or 16% of its mean size."}}, "decomposition_in_the_gas": {"method": "Single points in Gaussian bases in our DFT code, on PBE0-D3(BJ) structures, for the single steps that a search with the learned potential OrbMol-v2 found likeliest. Saddles have transition-state theory's rates, and bonds that break without one a ceiling, from rejoining at every collision. The rates are for 10 Pa of the vapour in 100 Pa of N2, and are forward ones alone, so less is lost where the products rejoin. Surfaces, chains and routes of several steps aren't counted, and can be far faster. Against 5 measured rates of silanes' and aluminium alkyls' eliminations at high pressure, the rates were off by a mean factor of 18.1 in ωB97M-V, 19.8 in PBE0-D3(BJ) and 86.0 in r²SCAN-D4. As free-energy barriers, in ωB97M-V, 8 differences between them of over 0.2 eV (0.68 on average) were 29% off, and 100% had the right sign. So ωB97M-V missed our pass mark (tenfold, with differences under 50% off and 85% right in sign). No transition metal's rate was checked, nor the slowing at low pressure. These rates aren't in the simulation.", "Ir(acac)3": {"fastest_at_400_°C": "Ir(acac)3 → Ir(acac)2 + acac", "log10 of a ceiling on the calculated channels' forward rate per second at 200, 300 and 400 °C": {"ωB97M-V": [-12.3, -6.2, -2.0], "PBE0-D3(BJ)": [-11.5, -5.6, -1.4], "r²SCAN-D4": [-12.6, -6.5, -2.2], "ωB97M(2)": [-14.3, -7.9, -3.4]}}, "CH3CH(CH3)OH": {"fastest_at_400_°C": "CH3CH(CH3)OH → CH3CHCH2 + H2O", "log10 of the calculated channels' forward rate per second at 200, 300 and 400 °C": {"ωB97M-V": [-16.1, -10.9, -7.3], "PBE0-D3(BJ)": [-15.7, -10.5, -6.9], "r²SCAN-D4": [-14.0, -9.2, -5.6], "ωB97M(2)": [-16.6, -11.3, -7.6], "CCSD(T)": [-16.9, -11.6, -7.8]}}}}, "simulated_growth": {"about": "Simulated every 25 °C. Growth is the metal's atoms a nm² in the last cycle, and counts from 0.15. It's unlimited, as in chemical vapour deposition, if it's over 30 or if a dose of the precursor by itself still deposits over a quarter as much after 200 to 1,900 s of it, on the shared steps, which lack any traps or routes that this cycle's add. That deposit may then still be changing, by tenfold or more. What one reactant deposits otherwise is named at about that share, and etching is a net loss of the metal. Such rates assume an endless supply of gas. Self-limited growth needn't be saturated, since the cycle may clear the residues that stop a reactant by itself. A window is where growth is self-limited, the metal's share of the deposit is within 9 at.% of the film's, the precursor doesn't go on depositing with its residues, and no foreign solid is named. One is named only if it's favoured at the end of every dose (in unlimited growth, of the precursor's), among the elements and the incomplete set of compounds, nearly all binary, that were calculated. The face also has to hold over one atom a nm² of each of its foreign elements, even if only in whole ligands, so a solid may be favoured within a window too. Of several, the one that gains most for each of its atoms is named, though another may be more stable. All four functionals put every checked deposition from a halide, a carbonyl or RuO4 too far uphill, by about half of its enthalpy's mean size, so a lack of growth, or etching, may be false even where they agree.", "doubt": "The precursor's carbon has no sink in the model's main runs, so any that stays shuts the face, and limits the growth by assumption. A lack of deposition by the precursor alone, or a window's upper end, is therefore no sign that it's stable. In the other limit, if its carbon can also become graphite with no barrier, which may be too easy, the precursor alone first goes on depositing at 225 °C in rev-vdW-DF2. Only bare C atoms and chains become graphite, so any other fragments can jam the face, and delay that by over 100 K.", "rev-vdW-DF2": {"outcomes": {"50 to 650 °C": "no growth of Ir, with solid C favoured"}, "°C": [100, 150, 200, 250, 300, 350, 400], "Ir in a cycle": [0, 0, 0, 0, 0, 0, 0], "Ir from the precursor alone, with no sink for its carbon": [0, 0, 0, 0, 0, 0, 0], "Ir from the precursor alone, if its residues can form solids, and its carbon graphite, with no barrier": [0, 0, 0.04, 0.46, 3.3, 21, 100], "C left in broken ligands by its first dose": [14, 13, 11, 7.3, 5.6, 4.8, 4.3], "at_400_°C_where_the_cycles_give_no_growth": {"left_on_each_nm2": {"C*": 4.0, "CH*": 0.56, "C2*": 0.21}, "most_limiting_step": "C2H2* → C2H2(g), in the dose and purge of CH3CH(CH3)OH. Its barrier on the bare face is 3.06 eV. Made ten times faster both ways, it raises the growth a few cycles later from 3.6e-05 to 6.8e-05, the most of 33 tried that pile up no residue. Over the last 20 of 200 more cycles the mean growth is 6.8e-05 with that haste, and 3.6e-05 without."}}, "r²SCAN+rVV10": {"outcomes": {"50 to 650 °C": "no growth of Ir, with solid C favoured"}, "°C": [100, 150, 200, 250, 300, 350, 400], "Ir in a cycle": [0, 0, 0, 0, 0, 0, 0], "Ir from the precursor alone, with no sink for its carbon": [0, 0, 0, 0, 0, 0, 0], "Ir from the precursor alone, if its residues can form solids, and its carbon graphite, with no barrier": [0, 0, 0.011, 0.15, 1.3, 10, 66], "C left in broken ligands by its first dose": [14, 14, 11, 8.3, 7.1, 7.4, 6.6], "at_400_°C_where_the_cycles_give_no_growth": {"left_on_each_nm2": {"CH*": 3.3, "C*": 2.4, "C2*": 0.47, "CHC*": 0.4}, "most_limiting_step": "Ir(acac)3* → Ir(CH3C(O)CC(CH3)O)(acac)2* + H*, in the dose and purge of Ir(acac)3. Its barrier on the bare face is 0.50 eV. Made ten times faster both ways, it raises the growth a few cycles later from 0.00025 to 0.0012, the most of 36 tried that pile up no residue. Over the last 20 of 200 more cycles the mean growth is 0.0012 with that haste, and 0.00025 without."}}, "optB88-vdW": {"outcomes": {"50 to 650 °C": "no growth of Ir, with solid C favoured"}, "°C": [100, 150, 200, 250, 300, 350, 400], "Ir in a cycle": [0, 0, 0, 0, 0, 0, 0], "Ir from the precursor alone, with no sink for its carbon": [0, 0, 0, 0, 0, 0, 0], "Ir from the precursor alone, if its residues can form solids, and its carbon graphite, with no barrier": [0, 0, 0.055, 0.58, 4.2, 26, 120], "C left in broken ligands by its first dose": [14, 13, 12, 9.1, 7.1, 5.4, 4.2], "at_400_°C_where_the_cycles_give_no_growth": {"left_on_each_nm2": {"C*": 4.0, "CH*": 0.26, "C2*": 0.13}, "most_limiting_step": "Ir(acac)3* → Ir(CH3C(O)CC(CH3)O)(acac)2* + H*, in the dose and purge of Ir(acac)3. Its barrier on the bare face is 0.57 eV. Made ten times faster both ways, it raises the growth a few cycles later from 6.9e-05 to 0.00069, the most of 41 tried that pile up no residue. Over the last 20 of 200 more cycles the mean growth is 0.00069 with that haste, and 6.9e-05 without."}}, "RPBE": {"outcomes": {"50 to 650 °C": "no growth of Ir"}, "°C": [100, 150, 200, 250, 300, 350, 400], "Ir in a cycle": [0, 0, 0, 0, 0, 0, 0], "Ir from the precursor alone, with no sink for its carbon": [0, 0, 0, 0, 0, 0, 0], "Ir from the precursor alone, if its residues can form solids, and its carbon graphite, with no barrier": [0, 0, 0, 0, 0, 0, 0], "C left in broken ligands by its first dose": [0, 0, 0, 0, 0, 0, 0], "at_400_°C_where_the_cycles_give_no_growth": {"left_on_each_nm2": {}}}, "rev-vdW-DF2, if every adsorbate crowds every other": {"50 to 650 °C": "no growth of Ir, with solid C favoured"}}, "one_simulated_cycle": {"about": "Cycle 28 of rev-vdW-DF2's simulation at 400 °C, on each nm². Only the largest amounts are given.", "doses": [{"dose": "Ir(acac)3", "gases_given_off_less_taken_up": {"H2(g)": 0.11}, "left_after_its_purge": {"C*": 4.1, "CH*": 0.35, "C2*": 0.26}}, {"dose": "CH3CH(CH3)OH", "gases_given_off_less_taken_up": {"CH3CH(CH3)OH(g)": -6.3, "H2(g)": 6.2, "CH3C(CH3)O(g)": 3.7, "CH3C(CH2)OH(g)": 2.6, "CO(g)": 0.025, "C2H2(g)": 0.022}, "left_after_its_purge": {"C*": 4.0, "CH*": 0.56, "C2*": 0.21}}]}, "simulated_window_up_to_400_°C": {"rev-vdW-DF2": "none", "r²SCAN+rVV10": "none", "optB88-vdW": "none", "RPBE": "none", "agreement": "No functional has one.", "rev-vdW-DF2, if every adsorbate crowds every other": "none"}}